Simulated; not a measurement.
{"formula": "RhPSe", "space_group": "P2_13", "property": "point defect", "of": {"defect": "I on Se's site"}, "method": {"name": "DD-RSH-CAM supercell at one k-point, with the atoms held where r²SCAN left them after a search in PBEsol, and corrected for its size", "program": "VASP 6.6.1, with our DFT code for the band gap and the permittivities, and pydefect 0.10.1 for the correction", "known_error": "Seventeen donors' levels were 0.19 eV from measured ones on average, but the six deeper than 0.1 eV were 0.4 off and the worst 1.7."}, "notes": ["Charges from +1 to −1 were calculated, in a supercell of 48 atoms whose images lie 10.1 Å apart. There, at one mean-value k-point, away from Γ, VASP relaxed ten defect structures with PBEsol, and then, with r²SCAN, the best at each charge that the defect held. A relaxation stops, often at its first step in the second functional, once it is predicted to gain under 4 meV more in the first or 8 meV in the second, and that gain is counted. One that runs out of steps may have up to 50 meV left. The size correction (after Kumagai and Oba) uses a static permittivity of 20.", "Only the nearest neighbours are listed, so longer bonds may be left out.", "A shallow level's depth isn't the hybrid's own, since the model takes its mass and permittivity from the study in r²SCAN.", "The remaining notes are on the crystal's structure and ground state.", "A real form can lie above another if it is made at high pressure or temperature. DFT can also misrank two forms, as r²SCAN puts rutile above anatase, and hcp Co above bcc.", "The gap in r²SCAN is typically 20 to 30% too narrow, by our tests."], "caution": "Some of these results are doubtful; see the notes after them.", "structure": {"cell": {"a": 5.826}, "sites": [["Rh", "4a", 0.0138, 0.0138, 0.0138], ["P", "4a", 0.6135, 0.6135, 0.6135], ["Se", "4a", 0.3847, 0.3847, 0.3847]], "relaxed_in": "r²SCAN", "starting_structure": "a calculated one from the Materials Project"}, "values": {"host_band_gap_eV": 1.65, "stable_charges": [1, 0], "further_charges_may_be_stable": true, "transition_levels": [{"charges": "+1/0", "above_valence_band_eV": 1.64, "below_conduction_band_eV": 0.02, "kind": "shallow donor"}]}, "ground_state": {"method": "r²SCAN", "program": "our DFT code", "energy_above_hull_meV_per_atom": 20, "magnetic_order": "none"}, "notes_on_the_results": {"notes": ["VASP then ran DD-RSH-CAM on two of the defect's structures and on the perfect cell, with the atoms held. Those are the states that were stable in r²SCAN or might become so, and the hybrid hasn't tested any other charge. The valence-band top is the perfect cell's highest level, moved by r²SCAN's step from its k-point to the true top, and the gap of 1.7 eV is DD-RSH-CAM's by our DFT code. DD-RSH-CAM's share of exact exchange falls from 100% at short range to 6% at long range, which is the inverse of the crystal's electronic permittivity, and is half way between at 0.3 Å. Where a band edge is made of d levels whose shell isn't full, DD-RSH-CAM's gap can be far too wide: by 1 to 3 eV in the monoxides from MnO to NiO (Liu et al., 2020, J. Phys.: Condens. Matter 32, 015502). In our tests it is 0.7 eV too wide in TiO₂, whose shell is empty, and in LiCoO₂, whose cobalt has no moment, it is 6.5 eV where HSE06 gives 4.2.", "As the Fermi level rises through the gap, the defect's charge goes from +1 to 0. (+1/0) is shallow: no deeper state of its electron was found, and a hydrogen-like model with a calculated band mass of 0.48 free-electron masses binds it by roughly 0.016 eV. No negative state was found to be stable in the gap.", "Counting from the valence-band top, the study from r²SCAN's energies, in HSE06's gap of 1.8 eV, has (+1/0) shallow, about 0.016 eV from the conduction-band bottom by a hydrogen-like model.", "At a charge of +1, it has 1 P at 2.50 Å and 3 Rh at 2.57 Å, where Se had 1 P at 2.31 Å and 3 Rh at 2.51 Å.", "In DD-RSH-CAM some of the charge is in a band at a charge of 0, so that state is left out.", "This method can miss carriers that trap themselves on low-spin Co in its oxides, so it may miss one on Rh here, and a shallow level may in truth be deep. At a charge of −1 the extra electrons spread widely from each of the search's usual starting structures that settled in PBEsol, whose conduction band lies too low. So four distorted starting structures were relaxed again at a k-point where that band lies 0.13 eV higher. None gave a settled structure with those electrons localised in the gap. A DX centre isn't ruled out.", "These further numbers aren't settled. A state at a charge of 0 isn't counted, since some of the charge is in a band. If it is counted, then by DD-RSH-CAM's own states, at +1 and 0, (+1/0) lies 0.20 eV below the conduction-band bottom. The energy of so spread an electron depends on the cell. At its one k-point, the perfect crystal's lowest empty level lies 0.09 eV above the conduction-band bottom, and the electron gains up to 0.12 eV by exchange with itself.", "The remaining notes are on the crystal's structure and ground state.", "The crystal lies 20 meV per atom above another structure of this formula, one from Alexandria in space group Pca2_1."]}, "run_times": {"this_property": ["Our DFT code, r²SCAN DFPT permittivity and Born charges with their ground state (12 atoms, 5×5×5 k-mesh, further k-points of its own for the field's response): 21 s on 16 vCPUs (AMD EPYC).", "Our DFT code, RPA@r²SCAN dielectric matrix at one q-point with its ground state (12 atoms, 4 k-points, 825 empty bands, 150 eV screening cutoff): 12 s on 16 vCPUs (AMD EPYC).", "Our DFT code, DD-RSH-CAM single point (12 atoms, 5×5×5 k-mesh): 77 s on 16 vCPUs (AMD EPYC).", "Our DFT code, DD-RSH-CAM's screened stand-in single point with band energies (12 atoms, 5×5×5 k-mesh, bands at 3 k-points): 2.2 min on 16 vCPUs (AMD EPYC).", "Our DFT code, r²SCAN single point (12 atoms, 54 k-points): 7 s on 4 vCPUs (AMD EPYC).", "Our DFT code, HSE06 single point with band energies (12 atoms, 5×5×5 k-mesh, bands at 3 k-points): 1.7 min on 16 vCPUs (AMD EPYC).", "Our DFT code, r²SCAN single point with band energies (12 atoms, 5×5×5 k-mesh, bands at 4 k-points): 11 s on 4 vCPUs (AMD EPYC).", "Our DFT code, r²SCAN DFPT Γ-point phonons, permittivity and Born charges with their ground state (12 atoms, 5×5×5 k-mesh, further k-points of its own for the field's response): 39 s on 16 vCPUs (AMD EPYC).", "pydefect, finite-size charge corrections, 11 runs: 2 to 3 s each on 4 vCPUs, summing to 28 s.", "Its runs, timed or not, include those on the perfect crystal, and the semilocal search for the defect's structures."]}}